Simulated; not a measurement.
{"formula": "Pt2SnGe2", "space_group": "C2/m", "property": "electric field gradients and quadrupole couplings", "method": {"name": "r²SCAN", "program": "dft", "known_error": "These runs use's own PAW data, which differ from the ground state's."}, "notes": ["The gradients are for atoms at rest. Vzz is the tensor's principal value of largest size. A coupling is the size of eQVzz/h, for the isotope's tabulated quadrupole moment Q (Stone, IAEA, INDC(NDS)-0833, 2021).", "Spin–orbit coupling is left out, which can move the gradients at and beside Pt and Sn. In our tests it moved some heavy elements' by next to nothing, and Bi's in Bi₂Se₃ by over half.", "We haven't compared a gradient at Pt with measurement, so the known error doesn't cover it."], "caution": "Some of these results are doubtful; see the notes after them.", "structure": {"cell": {"a": 8.832, "b": 3.709, "c": 5.953, "beta": 103.44}, "sites": [["Pt", "4i", 0.2563, 0, 0.8128], ["Sn", "2a", 0, 0, 0], ["Ge", "4i", 0.357, 0, 0.4487]], "relaxed_in": "r²SCAN", "starting_structure": "a calculated one from the Alexandria database"}, "values": {"sites": {"Pt": {"Vzz_1e21_V_per_m2": -12.4, "asymmetry": 0.28, "Vzz_axis": "along c"}, "Sn": {"Vzz_1e21_V_per_m2": -23.2, "asymmetry": 0.78}, "Ge": {"Vzz_1e21_V_per_m2": -3.16, "asymmetry": 0.44, "isotope": "73Ge", "quadrupole_coupling_size_MHz": 15.0, "highest_NQR_line_MHz": 2.45}}}, "ground_state": {"method": "r²SCAN", "program": "dft", "energy_above_hull_meV_per_atom": 59, "magnetic_order": "none"}, "notes_on_the_results": {"notes": ["By Löwdin's projections in the DFT code, Pt's d orbitals hold 8.98 electrons, and dxy + dx²−y² − (dxz + dyz)/2 − dz² is +0.04, with z along the axis of Vzz. These counts move charge from anions to cations, so they compare only between sites with like neighbours, and to about 0.03 electron. A positive imbalance makes Vzz more positive, but uneven p orbitals, which aren't counted, often outweigh it.", "The gradient at Pt is what is left of large parts that cancel.", "At Sn and Ge, a coarser mesh of k-points may change the gradient by up to a quarter, or by 0.04 × 10²¹ V/m² where it is small."]}, "run_times": {"this_property": ["r²SCAN single point with electric field gradients (5 atoms, 4,500 k-points): 4.2 min on 4 vCPUs (Intel Xeon).", "r²SCAN single point with electric field gradients on a coarser k-mesh as a check (5 atoms, 1,944 k-points): 57 s on 4 vCPUs (Intel Xeon).", "r²SCAN single point (5 atoms, 972 k-points): 30 s on 4 vCPUs (AMD EPYC).", "Together these used 23 vCPU-minutes."]}}